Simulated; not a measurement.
{"formula": "Rb2CaYbSb2", "space_group": "P-4m2", "property": "refractive index and optical absorption", "method": {"name": "r²SCAN+rVV10 by independent particles, moved to HSE06's gap, without excitons, local fields, phonons or spin–orbit coupling", "program": "dft", "known_error": "We have no test on compounds of ytterbium, and in our tests on 54 other crystals with direct gaps over 1.2 eV, it missed the refractive index measured below the gap by 3% on average."}, "notes": ["The onsets share the error of HSE06's gap. In our tests on two compounds of divalent ytterbium, HSE06's gap without spin–orbit coupling was 0.3 and 0.85 eV narrower than the measured one.", "HSE06 puts ytterbium's filled 4f levels too high, so a gap that starts from them is too narrow, and far too narrow with the coupling.", "The remaining notes are on the crystal's structure and ground state.", "r²SCAN binds trivalent Yb too weakly, by about 0.6 eV for each Yb atom beyond its usual error, and divalent YbCl₂ by 0.4, in our tests against measurement.", "r²SCAN puts ytterbium's filled 4f states too high, so the real gap may be much wider than r²SCAN's.", "With spin–orbit coupling a gap in r²SCAN+rVV10 is usually too narrow, so it needn't be nearer the real one than the gap without."], "caution": "Some of these results are doubtful; see the notes after them.", "structure": {"cell": {"a": 5.315, "c": 8.468}, "sites": [["Rb", "2g", 0, 0.5, 0.3651], ["Ca", "1a", 0, 0, 0], ["Yb", "1b", 0.5, 0.5, 0], ["Sb", "2g", 0, 0.5, 0.803]], "relaxed_in": "r²SCAN+rVV10", "starting_structure": "a calculated one from the Open Quantum Materials Database"}, "values": {"refractive_index_at_long_wavelengths": 2.31, "electronic_permittivity": 5.35, "refractive_index_at_589_nm": 2.63, "refractive_index_at_589_nm_by_polarisation": {"across c": 2.67, "along c": 2.55}, "birefringence_at_long_wavelengths": 0.054, "birefringence_at_589_nm": 0.128, "abbe_number": null, "onset_of_direct_absorption_at_1_per_μm_eV": 1.97, "onset_above_band_gap_eV": 0.08, "onset_of_direct_absorption_at_10_per_μm_eV": 2.49, "direct_absorption_at_589_nm_per_μm": 6.1, "efficiency_of_an_ideal_solar_cell_0.5_μm_thick_by_direct_absorption_percent": 22.3}, "ground_state": {"method": "r²SCAN+rVV10", "program": "dft", "energy_above_hull_meV_per_atom": 2, "magnetic_order": "none"}, "notes_on_the_results": {"notes": ["The shift to HSE06's gap, of 1.66 eV, is probably set by d or f levels. It would then be false for the other transitions, and this spectrum far from the real one.", "Every transition is moved up by 1.66 eV, which makes the least direct gap 1.97 eV, as in HSE06. The band gap in HSE06 is 1.89 eV, and without phonons nothing is absorbed between the two.", "The transition across r²SCAN+rVV10's least direct gap, at M, is weak: its Kane energy 2|p|²/m is 0.05 eV, as a mean over polarisations. Several states lie at each end, and the Kane energy is summed over those at one end. The first transition at that point whose mean Kane energy is 1 eV or more lies 1.83 eV higher.", "Up to 9 eV, the mean ε₂, smoothed by 0.1 eV, has peaks of 2.2 at 2.6 eV, 11 at 5.1 eV, 9.9 at 5.8 eV and 2.4 at 8.6 eV.", "Light of 589 nm lies above the direct gap, so the index there is the real part of a complex one, which we haven't tested and which can change fast with the wavelength. The mean index doesn't rise from 656 nm to 486, where it is 2.62 and 2.54, so it has no Abbe number.", "Sunlight (AM1.5G) offers 17.2 mA/cm² above the band gap of 1.89 eV, of which a film 500 nm thick on a mirror, with no reflection at its front, absorbs 15.2 by direct transitions. With only the radiative loss of a perfect absorber with that gap, a film's efficiency would be 22.3%. That is as uncertain as the absorption near the edge.", "The shift exceeds the gap that it corrects, so the strength of the absorption near the edge is uncertain. If p, d or f levels of Sb form a band edge, spin–orbit coupling mixes them, which can brighten a weak or forbidden transition, though not one that parity forbids. r²SCAN+rVV10 misplaces the f levels of Yb, so the transitions from or to them are unreliable.", "Spin–orbit coupling, which is left out, narrows the least direct gap by 0.58 eV, and may move the onsets by as much. The absorption at 589 nm could then be much stronger. A solar cell's efficiency could be far from this one.", "The remaining notes are on the crystal's structure and ground state.", "Spin–orbit coupling takes the ground state's density of states at the Fermi level from 0.00 to 2.51 per eV per atom."]}, "run_times": {"this_property": ["HSE06 single point with band energies (6 atoms, 64 k-points, bands at 1 k-point): 81 s on 16 vCPUs (Intel Xeon).", "r²SCAN+rVV10 single point with independent-particle optics (6 atoms, 150 k-points, 75-point k-mesh for the optics, 92 bands, k·p interpolation between the k-points): 31 s on 4 vCPUs (AMD EPYC).", "r²SCAN+rVV10 single point with independent-particle optics (6 atoms, 150 k-points, 1 k-point for the optics, 19 empty bands): 21 s on 4 vCPUs (AMD EPYC).", "Together these used 25 vCPU-minutes."]}}